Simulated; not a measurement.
{"formula": "TiRhIr4", "space_group": "Cmmm", "property": "optical response and colour of a metal", "method": {"name": "r²SCAN", "program": "dft", "known_error": "In our tests on 21 metals, its reflectance near 633 nm missed the measured one by 4 percentage points in the median, but by 19 to 28 in copper, TiN and AuAl₂, and in an earlier test by 38 in VN."}, "notes": ["The spectrum is that of independent particles, without local fields or spin–orbit coupling. The free electrons' damping isn't calculated, but taken as 0.1 eV. The transitions between bands are smeared by 0.1 eV, and their lifetimes, which would smooth peaks and dips, are left out.", "A reflectance is a flat surface's at normal incidence, and the colour is that of its mirror reflection in daylight. They and ε are means over polarisations. The film is free-standing and has that mean ε, and the sunlight is AM1.5G. The sphere is far smaller than the wavelength, and a value for a range is a mean over photon energy. The dip is the lowest clear local minimum from 390 to 750 nm, and its place is only rough.", "The lowest plasmon is taken as the first energy at which ε₁ rises through zero with an ε₂ under 2, or under 5 if that zero is sharp."], "values": {"unscreened_plasma_energy_of_free_electrons_eV": 5.52, "least_unscreened_plasma_energy_over_polarisations_eV": 4.06, "polarisation_of_plasmon_and_onset": "along a", "lowest_plasmon_eV": null, "interband_onset_eV": null, "reflectance_percent": {"450 nm": 68, "550 nm": 67, "633 nm": 68, "650 nm": 68}, "permittivity_at_633_nm": {"ε1": -6.2, "ε2": 43}, "dip_in_reflectance": {"wavelength_nm": 520, "reflectance_percent": 66}, "interband_ε2": {"0.5 eV": 118, "0.75 eV": 88, "1 eV": 61, "1.25 eV": 48, "1.5 eV": 49, "2 eV": 42, "3 eV": 27, "5 eV": 7.6}, "plasmonic_quality_−ε1/ε2_at_633_nm": 0.14, "colour_CIELAB": {"L*": 85, "a*": 1, "b*": 0, "C*": 1}, "sunlight_absorbed_by_an_opaque_piece_percent": 30, "daylight_through_a_10_nm_film_percent": 9, "width_of_hyperbolic_range_eV": 0.0, "absorption_of_a_small_sphere_in_water_um2_per_um3": {"400 to 700 nm": 7.4, "700 to 1350 nm": 2.8}, "mean_interband_ε2_from_800_to_2500_nm": 68}, "structure": {"cell": {"a": 3.831, "b": 11.6, "c": 3.84}, "sites": [["Ti", "2a", 0, 0, 0], ["Rh", "2c", 0.5, 0, 0.5], ["Ir", "4i", 0, 0.3358, 0], ["Ir", "4j", 0, 0.169, 0.5]], "relaxed_in": "r²SCAN", "starting_structure": "a calculated one from the Alexandria database"}, "ground_state": {"method": "r²SCAN", "program": "dft", "energy_above_hull_meV_per_atom": 57, "magnetic_order": "none"}, "notes_on_the_results": {"notes": ["The free electrons' plasma energy is 5.52 eV (6.2 along a, 4.1 along b and 6.0 along c). The plasmon is given for light polarised along a, where the crystal conducts best. That polarisation's ε₁ first rises through zero at 1.37 eV, but with an ε₂ of 39 that is too damped to count as a plasmon. That polarisation has no plasmon up to 24 eV.", "For light polarised along a, the ε₂ of the transitions between bands is already over 1 at 0.3 eV, the lowest energy that is looked at, so no onset is given.", "At 633 nm, depending on the polarisation, it reflects 66% along a, 67% along b and 69% along c, a contrast of 3 points.", "The absorption of a small sphere of it in water has no strong, clear peak between 0.5 and 5 eV, but rises to 50 μm² per μm³ by 5 eV. The sphere's plasmon needs ε₁ near −3.5 and a small ε₂.", "From 1.37 eV to 1.57 eV, ε₁ is negative for one polarisation and positive for another. But to count as hyperbolic it has to be larger in size than ε₂ in both, and no such range is 0.05 eV wide. Within that stretch it comes nearest at 1.44 eV, where ε is 2.7 + 43i along a, −3.0 + 52i along b and −4.4 + 51i along c."]}, "run_times": {"this_property": ["r²SCAN single point with independent-particle optics (6 atoms, 672 k-points, 336-point k-mesh for the optics, 108 bands, k·p interpolation between the k-points): 1.9 min on 4 vCPUs (Intel Xeon)."]}}